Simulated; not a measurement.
{"step": "Hf(N(CH3)2)CpN* → Hf(N(CH3)2)(Cp)* + N*", "abbreviations": {"Cp": "cyclopentadienyl, C5H5"}, "face": "HfN(100)", "about": "Part of a network of reactions for the thermal atomic layer deposition of HfN on itself. The slab was cut from the crystal at rev-vdW-DF2's lattice (a = 4.529 Å), and is 6.9 Å thick, with its lowest 50% of atoms held and Hf and N outermost. In rev-vdW-DF2 it had the lowest surface energy of 6 endings with the film's own formula, of 6 low-index faces that aren't polar, each in its smallest cell. In rev-vdW-DF2's tests of this slab with Cl, CO and an adatom, a finer k-mesh than the energies' moved an energy of adsorption by up to 0.02 eV (1.1%), a wider cell (where the site was the same) by 0.01 eV (0.6%), and more held layers by 0.07 eV (3.0%), where the percentages are of those energies' mean size. Its low work function can bring the program's warning of density in the vacuum, but 7.5 Å more vacuum moved the energies of NH₃, NH₂ and Br by at most 0.001 eV (0.1% of their binding). Vibrations are taken on a rigid slab, so by the reduced mass the stretch of a bond to one of its N, other than H's, can be a quarter or more too low.", "method": "Plane-wave PAW DFT in our DFT code. rev-vdW-DF2 made the structures and vibrations, from starts that learned potentials proposed, and r²SCAN+rVV10, optB88-vdW and RPBE are single points on those structures. optB88-vdW is close kin to rev-vdW-DF2, so their agreement shows little, and RPBE has no dispersion, so it binds large fragments too weakly. A star marks what is adsorbed. Each fragment is alone in its cell on a clean face, where a film that grows is crowded and rough. Energies are electronic, with no zero-point energy unless they say so. The slab is Hf60N60, with its lowest 60 atoms held, in a cell of 1.54 nm² by 25 Å, with a dipole correction. Its k-mesh is 2×2 shifted for structures and 3×3 shifted for energies, which are extrapolated from a Gaussian smearing of 0.2 eV. Each energy had a search for lower electronic states. rev-vdW-DF2's also tested for a magnet, and the other methods have spin only where it found one. Wavenumbers are with the slab held still, so by the reduced mass the stretch of a bond to one of its atoms is too low, by up to about half where that atom is much the lighter. Reactants and products are each at their lowest found, and apart, from runs that aren't among those timed here. Atoms count as bonded within 1.22 times the sum of their covalent radii plus 0.1 Å, and hollows of different stacking aren't told apart.", "search": "The learned potential PET-MAD began 18 scans and 40 guesses with the bonds half made, and refined the lowest, which it also tried at 24 other places. Another learned potential climbed from 32 copies of the lowest tops. DFT tried 2 of the lowest paths, and a lower one may exist. Moves between sites and conformers are taken to be faster than the step. One calculator jumped between all these structures, which is the likely cause of any warning on its trajectory's energy.", "known_errors": ["Against 15 barriers of small molecules on Ru, Rh, Ir and NiAl, derived from measurements (three are those of functionals that match molecular beams, one of them RPBE), the mean absolute error was 0.41 eV (46% of the mean size) in rev-vdW-DF2, 0.50 (55%) in r²SCAN+rVV10, 0.35 (39%) in optB88-vdW and 0.16 (18%) in RPBE. On average rev-vdW-DF2 put the 7 from the gas 0.56 eV (77%) too low, the 5 splittings on the surface 0.29 eV (31%) too low and the 3 recombinations 0.28 eV (22%) too high. In rev-vdW-DF2, 29 differences between them of over 0.2 eV (0.87 on average) were 58% off, and 86% had the right sign. So rev-vdW-DF2 missed our pass mark (0.2 eV and 25%, with differences under 50% off and 85% right in sign). RPBE met it. Trends between faces are barely tested. No measured case had a halogen, a precursor or a large ligand, or was on Mo or a silicide.", "In all 26 whole reactions that were checked against tabulated enthalpies (of metal halides, carbonyls and RuO₄), all four methods put the way from the gaseous precursor to the film too far uphill, by a mean 1.6 to 1.9 eV a molecule (47% to 57% of the mean size). Their spread doesn't show this error, and how it's shared among the steps is unknown.", "A random 162 steps were searched again on PET-MAD alone, about three times as hard and from another seed. In rev-vdW-DF2 its top was over 0.1 eV lower (about 14% of a typical barrier) in 24, and that much higher in 11. Only 10 of the lower ones were converged saddles that lead to the products, and those were at most 0.5 eV lower.", "As a test of the program alone, VASP made r²SCAN+rVV10 single points on the same structures for 1099 steps of smaller fragments without spin. Its barriers differed from our DFT code's by a mean 0.004 eV (0.6% of their mean size), and by at most 0.03."], "outcome": "The top is a saddle that was converged on DFT's forces, with a negative curvature along its mode. DFT relaxations from its two sides gave the structures before and after it. Those could stop at 0.05 eV/Å, so either may be a shelf and no true minimum.", "top_above_the_reactants_eV": {"rev-vdW-DF2": 2.65, "r²SCAN+rVV10": 2.65, "optB88-vdW": 2.62, "RPBE": 2.67, "range": "0.05 eV, 2% of their mean size (0.03 eV without RPBE)"}, "reaction_energy_eV": {"rev-vdW-DF2": 2.3, "r²SCAN+rVV10": 2.23, "optB88-vdW": 2.22, "RPBE": 2.24, "range": "0.08 eV, 4% of their mean size (0.08 eV without RPBE)", "signs": "agree"}, "rates": {"about": "By transition-state theory, at kT/h over the highest in free energy of the top and the two sides, with no tunnelling, diffusion or count of equivalent paths. Where two fragments meet, a constant is per site, and is to be multiplied by both coverages. The adsorbate's atoms vibrate harmonically on a rigid slab, with imaginary modes and those under 50 cm⁻¹ raised to that, which understates the entropy of what is loosely bound.", "°C": [200, 300, 400], "forward": {"rev-vdW-DF2_zero_point_change_to_the_top_eV": -0.05, "rev-vdW-DF2_prefactor_over_the_top_at_300_°C_per_s": "5.0e+12", "log10_rate_constant_per_s": {"rev-vdW-DF2": [-15.0, -10.1, -6.7], "r²SCAN+rVV10": [-15.0, -10.1, -6.7], "optB88-vdW": [-14.6, -9.8, -6.4], "RPBE": [-15.2, -10.3, -6.8], "range": [0.6, 0.5, 0.4], "range_without_RPBE": [0.4, 0.3, 0.3]}}, "backward": {"rev-vdW-DF2_zero_point_change_to_the_top_eV": -0.02, "rev-vdW-DF2_prefactor_over_the_top_at_300_°C_per_s": "2.7e+12", "log10_rate_constant_per_s": {"rev-vdW-DF2": [9.0, 9.6, 10.0], "r²SCAN+rVV10": [8.2, 9.0, 9.5], "optB88-vdW": [8.5, 9.2, 9.7], "RPBE": [8.1, 8.9, 9.4], "range": [0.9, 0.7, 0.6], "range_without_RPBE": [0.8, 0.6, 0.5]}}}, "in_rev-vdW-DF2": {"apart": {"Hf(N(CH3)2)CpN*": "Hf to 4 Hf and 1 N; N to 1 Hf (×2)", "Hf(N(CH3)2)(Cp)*": "Hf to 4 Hf and 1 N; N to 1 Hf; C to 1 Hf", "N*": "N to 2 Hf"}, "along_the_path": {"before": {"eV_against_the_top_on_the_structures_mesh": -2.6, "parting_Hf1–N21_Å": 1.91, "bonded": "Hf to 4 Hf and 1 N; N to 1 Hf (×2)"}, "top": {"eV_against_the_top_on_the_structures_mesh": 0.0, "parting_Hf1–N21_Å": 2.91, "bonded": "Hf to 4 Hf and 1 N; N to 1 Hf; N to 2 Hf"}, "after": {"eV_against_the_top_on_the_structures_mesh": -0.36, "parting_Hf1–N21_Å": 3.87, "bonded": "Hf to 4 Hf and 1 N; N to 1 Hf; C to 1 Hf; N to 2 Hf"}}, "at_the_top": {"bonds_to_the_slab_Å": {"Hf1–N(s)": [2.18], "Hf1–Hf(s)": [2.95, 3.07, 3.32, 3.4], "N6–Hf(s)": [2.33], "N21–Hf(s)": [2.01, 2.14]}, "own_bonds_Å": {"Hf1–N6": 2.22, "C2–N6": 1.47, "N6–C7": 1.47, "Hf1–C11": 2.49, "Hf1–C13": 2.48, "C11–C13": 1.44, "Hf1–C15": 2.48, "C13–C15": 1.43, "Hf1–C17": 2.48, "C15–C17": 1.42, "Hf1–C19": 2.48, "C11–C19": 1.42, "C17–C19": 1.43}, "bader_charge_e": -1.24, "bader_charges_e": {"Hf1": 1.59, "C2": 0.31, "N6": -1.22, "C7": 0.26, "C11": -0.17, "C13": -0.26, "C15": -0.15, "C17": -0.16, "C19": -0.16, "N21": -1.42}, "work_function_eV": {"clean": 2.87, "with_it": 2.99}, "d_band_centre_of_the_bonded_atoms_when_clean_eV": 1.44, "moment_of_the_cell_μB": 0.38, "largest_move_of_a_slab_atom_Å": 0.5, "wavenumbers_cm-1": "65i 42 65 67 87 102 132 148 165 227 238 252 262 272 276 292 299 318 393 482 579 585 589 728 746 769 803 818 842 868 900 963 982 1023 1031 1045 1065 1090 1095 1111 1203 1227 1328 1341 1360 1384 1396 1398 1410 1429 1440 1447 2754 2785 2881 2885 2952 2971 2985 3125 3133 3143 3151", "structure_Å": "Hf1 0.00 0.00 2.14; C2 0.08 3.07 2.90; H3 0.44 4.09 2.61; H4 -0.97 2.97 2.59; H5 0.14 3.03 4.01; N6 0.91 2.02 2.29; C7 2.28 2.16 2.81; H8 2.89 1.32 2.45; H9 2.29 2.13 3.92; H10 2.71 3.14 2.51; C11 -2.04 -0.64 3.42; H12 -3.02 -0.22 3.20; C13 -1.49 -1.84 2.87; H14 -2.06 -2.59 2.29; C15 -0.22 -2.07 3.48; H16 0.45 -2.90 3.27; C17 0.02 -1.02 4.41; H18 0.91 -0.90 5.01; C19 -1.10 -0.13 4.36; H20 -1.22 0.78 4.95; N21 2.76 -0.74 1.62; Hf(s) -2.35 1.16 -0.02; Hf(s) 0.80 2.01 -0.04; Hf(s) -1.52 -1.97 -0.04; Hf(s) 1.63 -1.26 0.04; N(s) -0.30 0.00 -0.01; Hf(s) 4.40 -0.44 0.28"}}, "notes": ["Whatever has over nine atoms other than H is in a wider cell than the rest. Each energy is taken against its own cell's clean slab."], "run_times": ["a search for a fragment's poses with the learned potential PET-MAD (141 atoms): 1,118 s on 16 vCPUs (Intel Xeon).", "a search for a step's saddles with the learned potential PET-MAD (141 atoms): 2,192 s on 16 vCPUs (AMD EPYC).", "rev-vdW-DF2 search for a saddle and its ends in our DFT code, with the learned potential PET-MAD choosing the steps (141 atoms): 6,023 s on 16 vCPUs (AMD EPYC).", "rev-vdW-DF2 relaxation of a slab in our DFT code (120 atoms): 125 s on 16 vCPUs (AMD EPYC).", "a run of our DFT code that needed more memory (120 atoms): 1,107 s on 16 vCPUs (Intel Xeon).", "rev-vdW-DF2 single point on a slab in our DFT code, with a search for lower electronic states, 2 runs (120 to 141 atoms): 928 to 1,158 s each on 32 vCPUs (AMD EPYC).", "r²SCAN+rVV10 single point on a slab in our DFT code, with a search for lower electronic states (120 atoms): 899 s on 16 vCPUs (Intel Xeon).", "optB88-vdW single point on a slab in our DFT code, with a search for lower electronic states (120 atoms): 219 s on 16 vCPUs (AMD EPYC).", "RPBE single point on a slab in our DFT code, with a search for lower electronic states (120 atoms): 162 s on 16 vCPUs (AMD EPYC).", "rev-vdW-DF2 single point on a slab in our DFT code, with a search for lower electronic states (120 atoms): 70 s on 16 vCPUs (AMD EPYC).", "searches for saddles and their ends with a learned potential, and not DFT (141 atoms): 10 s on one shared H100.", "r²SCAN+rVV10 single point on a slab in our DFT code, with a search for lower electronic states (141 atoms): 1,240 s on 32 vCPUs (AMD EPYC).", "optB88-vdW single point on a slab in our DFT code, with a search for lower electronic states (141 atoms): 1,918 s on 32 vCPUs (Intel Xeon).", "RPBE single point on a slab in our DFT code, with a search for lower electronic states (141 atoms): 731 s on 32 vCPUs (AMD EPYC).", "rev-vdW-DF2 force constants of an adsorbate by finite differences in our DFT code, 4 runs (141 atoms): 3,192 to 6,235 s each on 16 vCPUs (AMD EPYC, Intel Xeon)."]}